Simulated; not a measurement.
{"formula": "Sr4Al6O12(SO4)", "space_group": "I-43m", "property": "Bader charges", "method": {"name": "r²SCAN, with Bader's analysis of the density", "program": "our DFT code", "known_error": "In our tests on over 100 crystals, our DFT code's and VASP's mean charges of an element differed by 0.01 e in the median, and by about 0.3 e at most, in perchlorates, where our DFT code's match a calculation with all the electrons."}, "notes": ["Sites are numbered by element in the order of the structure's list, and are given only where an element's atoms differ by 0.05 e or more.", "A Bader charge is not an oxidation state: in a salt it's usually smaller, and in an alloy it also counts how the atoms share the space.", "Our own script averages the atoms' charges, and gives any maximum of the density on a bond between two like atoms of a non-metal or metalloid to those atoms.", "The remaining notes are on the crystal's structure and ground state.", "A real form can lie above another if it is made at high pressure or temperature. DFT can also misrank two forms, as r²SCAN puts rutile above anatase, and hcp Co above bcc.", "The gap in r²SCAN is typically 20 to 30% too narrow, by our tests."], "caution": "The crystal's structure or ground state is in some doubt; see the notes after the results.", "values": {"mean_charges_e": {"Sr": 1.68, "Al": 2.57, "S": 3.99, "O": -1.63}, "charges_of_unlike_sites_e": {"O1": -1.45, "O2": -1.69}, "mean_basin_volumes_Å3": {"Sr": 18.6, "Al": 3.5, "S": 3.4, "O": 19.2}}, "structure": {"cell": {"a": 9.331}, "sites": [["Sr", "8c", 0.1966, 0.1966, 0.1966], ["Al", "12d", 0.25, 0.5, 0], ["S", "2a", 0, 0, 0], ["O", "8c", 0.4081, 0.4081, 0.4081], ["O", "24g", 0.153, 0.153, 0.454]], "relaxed_in": "r²SCAN", "starting_structure": "a calculated one from the Open Quantum Materials Database"}, "ground_state": {"method": "r²SCAN", "program": "our DFT code", "energy_above_hull_meV_per_atom": 23, "magnetic_order": "none"}, "notes_on_the_results": {"notes": ["The remaining notes are on the crystal's structure and ground state.", "The crystal lies 23 meV per atom above another structure of this formula, in space group Aem2."]}, "run_times": {"this_property": ["Our DFT code, r²SCAN single point with Bader charges (27 atoms, 5×5×5 k-mesh): 33 s on 4 vCPUs (AMD EPYC)."]}}